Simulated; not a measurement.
{"formula": "FeAsTe", "space_group": "P2_1/c", "property": "dielectric response", "method": {"name": "r²SCAN perturbation theory, at 0 K", "program": "dft", "known_error": "In our tests against measurements, in r²SCAN, electronic permittivities over 5, in transition metals' compounds, were typically 16% too high (12 crystals), and static ones from 20 to 40 were 16% off (20, mostly measured at room temperature)."}, "notes": ["In our tests on crystals that have gaps under 1.5 eV and no Pb or Bi, the electronic permittivity was up to 40% off.", "The indices and the reflectance, at normal incidence, hold well below the gap and above the vibrations, and the polarisability is by Clausius and Mossotti's relation. A single permittivity is a mean over directions, and the single index and the reflectance follow from the mean electronic permittivity. The principal indices are listed lowest first, and the birefringence is their spread.", "Tensors have x along a and y in the plane of a and b, and a Born tensor is that of the atom at its site's listed position, with a row for each direction of the field.", "The listed frequencies are harmonic, at Γ and transverse, with each degenerate set given once. Stability away from Γ wasn't calculated.", "The values leave out spin–orbit coupling."], "caution": "The crystal's structure or ground state is in some doubt; see the notes after the results.", "structure": {"cell": {"a": 6.201, "b": 6.102, "c": 6.226, "beta": 114.13}, "sites": [["Fe", "4e", 0.2146, 0.0094, 0.2078], ["As", "4e", 0.1431, 0.1478, 0.8376], ["Te", "4e", 0.3464, 0.6284, 0.1342]], "relaxed_in": "r²SCAN", "starting_structure": "a calculated one from the Materials Project"}, "values": {"static_permittivity": 30.7, "electronic_permittivity": 21.4, "ionic_permittivity": 9.33, "refractive_index": 4.62, "principal_refractive_indices": [4.395, 4.724, 4.735], "birefringence": 0.34, "reflectance_below_the_gap": 0.415, "electronic_polarisability_Å3_per_formula_unit": 11.2, "static_permittivity_tensor": [[30.5, 0, -2.4], [0, 31.3, 0], [-2.4, 0, 30.2]], "electronic_permittivity_tensor": [[21.1, 0, -1.5], [0, 22.3, 0], [-1.5, 0, 20.6]], "born_charges_e": [{"site": "Fe", "mean": -5.57, "tensor": [[-5.63, -0.52, 0.12], [-0.09, -5.29, 0.16], [0.19, 0.16, -5.79]]}, {"site": "As", "mean": 3.36, "tensor": [[3.6, -0.14, -0.47], [-0.37, 3.2, 0.1], [-0.07, 0.13, 3.29]]}, {"site": "Te", "mean": 2.21, "tensor": [[2.03, -0.25, 0.35], [-0.15, 2.09, -0.05], [-0.12, 0.38, 2.5]]}], "infrared_active_frequencies_cm-1": [132, 139, 167, 180, 184, 196, 198, 202, 213, 252, 256, 265, 283, 309, 324], "permittivity_that_each_adds": [0.02, 0.21, 0.04, 0.36, 0.24, 0.03, 0.51, 0.42, 0.36, 0.57, 0.61, 0.19, 2.76, 2.06, 0.94], "other_optical_frequencies_cm-1": [103, 104, 136, 138, 150, 157, 180, 187, 189, 222, 223, 238, 273, 275, 276, 280, 311, 313], "highest_polar_longitudinal_frequency_cm-1": 353}, "ground_state": {"method": "r²SCAN", "program": "dft", "energy_above_hull_meV_per_atom": 0, "magnetic_order": "none"}, "notes_on_the_results": {"notes": ["Of the 9.33 that the ions add to the mean permittivity, 2.76 comes from the vibration at 283 cm⁻¹ (kinetic energy 69% Fe and 28% As), 2.06 from that at 309 cm⁻¹ (59% Fe and 40% As) and 0.94 from that at 324 cm⁻¹ (68% Fe and 31% As). The lowest vibration that adds 0.1 or more is at 139 cm⁻¹ (74% Te and 20% As), and adds 0.21. The polar vibrations' mean frequency, weighted by what each adds and taken over inverse squares, is 250 cm⁻¹.", "The lowest optical vibration's kinetic energy is 71% Te and 24% As, and the highest one's 68% Fe and 31% As.", "The structure's symmetry forbids piezoelectricity.", "The remaining notes are on the crystal's structure and ground state.", "Without spin–orbit coupling, a narrow gap in r²SCAN of a compound of Sb, Te, Hg or Tl can be too wide as well as too narrow."]}, "run_times": {"this_property": ["r²SCAN DFPT Γ-point phonons, permittivity and Born charges with their ground state (12 atoms, 5×5×5 k-mesh, 10×10×10 k-mesh for the field's response in a reduced basis): 12 min on 16 vCPUs (AMD EPYC)."]}}